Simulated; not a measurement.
{"series": "Core levels after adsorption of the hydrogen halides on hydroxylated monoclinic HfO₂(-111), with 2.3 terminal OH and 2.3 bridging OH per nm²", "what_changes": "the halogen", "about": "These values are gathered from the members' own records, and the series may have further members that aren't given here. A pair of members is compared in the methods that have both. The methods disagree on it if two put it in opposite orders, each by more than any stated margin, and it's otherwise too close to tell if one is within that margin. Signs are counted likewise. A percentage is null where the mean size is within the margin. Agreement between methods doesn't show that they're right.", "quantities": [{"quantity": "shift of the named atom's line from the free molecule's, in eV", "methods_and_checks": ["Plane-wave PAW DFT in VASP 6.6.1, as the difference of total energies with and without a core hole, corrected on a surface for the hole's periodic images. Each functional takes the same structure, which r²SCAN+rVV10 in our DFT code relaxed, mostly from a learned potential's proposal. Each element's binding energies are tied to one measured line, so the functionals' agreement on their size shows little, and it's their changes between members that test them. The runs have a frozen core, and on our test molecules r²SCAN's 2p shifts of Al, Si, P and S were on average 6 to 7% larger than all-electron PySCF's, by up to 0.6 eV, and some metals' were off by as large a share or more. A small shift whose initial- and final-state parts nearly cancel can be off by a larger one. A member with unlike atoms of an element gives the sort that its note names. Unless the quantity names an element, that atom can be of another element from one member to the next, as the one that binds comes first. Outside metals each face has its own zero, its vacuum level, so a change of binding energy between faces includes that of their potentials, and spectra wouldn't show it as it stands. Members can differ in their site and coverage, and their own records have the known errors."], "members": [{"member": "HF", "note": "1s of F in HF, bonded to H, and to Hf of the surface; counted from free HF's F bonded to H; its sort is unchecked against measurements", "r²SCAN": -2.59, "HSE06": -2.63, "PBEsol": -2.71}, {"member": "HCl", "note": "2p3/2 of Cl in HCl, bonded to H, and to Hf of the surface; counted from free HCl's Cl bonded to H; its sort is unchecked against measurements", "r²SCAN": -1.83, "HSE06": -1.8, "PBEsol": -1.94}, {"member": "HBr", "note": "3d5/2 of Br in HBr, bonded to H, and to Hf of the surface; counted from free HBr's Br bonded to H; its sort is unchecked against measurements", "r²SCAN": -2.33, "HSE06": -2.29, "PBEsol": -2.38}, {"member": "HI", "note": "3d5/2 of I in HI, bonded to H, and to Hf of the surface; counted from free HI's I bonded to H; its sort is unchecked against measurements", "r²SCAN": -1.22, "HSE06": -1.2, "PBEsol": -1.33}], "agreement": {"margin": 0.1, "all methods": {"on_each_member's_sign": {"agree": 4, "disagree": 0}, "on_each_pair's_order": {"agree": 6, "disagree": 0}}, "HSE06 against r²SCAN": {"on_each_member's_sign": {"agree": 4, "disagree": 0}, "on_each_pair's_order": {"agree": 6, "disagree": 0}, "mean_difference": 0.0125, "mean_absolute_difference_as_percent_of_the_mean_size": 1.6, "mean_absolute_difference_in_changes_between_members_as_percent_of_their_mean_size": 5.4}, "PBEsol against r²SCAN": {"on_each_member's_sign": {"agree": 4, "disagree": 0}, "on_each_pair's_order": {"agree": 6, "disagree": 0}, "mean_difference": -0.0975, "mean_absolute_difference_as_percent_of_the_mean_size": 4.9, "mean_absolute_difference_in_changes_between_members_as_percent_of_their_mean_size": 4.6}}}, {"quantity": "shift from the substrate's own line, of a surface atom that the species has changed, in eV", "methods_and_checks": ["Plane-wave PAW DFT in VASP 6.6.1, as the difference of total energies with and without a core hole, corrected on a surface for the hole's periodic images. Each functional takes the same structure, which r²SCAN+rVV10 in our DFT code relaxed, mostly from a learned potential's proposal. Each element's binding energies are tied to one measured line, so the functionals' agreement on their size shows little, and it's their changes between members that test them. The runs have a frozen core, and on our test molecules r²SCAN's 2p shifts of Al, Si, P and S were on average 6 to 7% larger than all-electron PySCF's, by up to 0.6 eV, and some metals' were off by as large a share or more. A small shift whose initial- and final-state parts nearly cancel can be off by a larger one. A member with unlike atoms of an element gives the sort that its note names. Unless the quantity names an element, that atom can be of another element from one member to the next, as the one that binds comes first. Outside metals each face has its own zero, its vacuum level, so a change of binding energy between faces includes that of their potentials, and spectra wouldn't show it as it stands. Members can differ in their site and coverage, and their own records have the known errors."], "members": [{"member": "HF", "note": "4f7/2 of surface Hf bonded to 6 O, and to F of the species; its sort is unchecked against measurements", "r²SCAN": 0.3, "HSE06": 0.32, "PBEsol": 0.29}, {"member": "HCl", "note": "4f7/2 of surface Hf bonded to 6 O, and to Cl of the species; its sort is unchecked against measurements", "r²SCAN": 0.22, "HSE06": 0.24, "PBEsol": 0.21}, {"member": "HBr", "note": "4f7/2 of surface Hf bonded to 6 O, and to Br of the species; its sort is unchecked against measurements", "r²SCAN": 0.2, "HSE06": 0.22, "PBEsol": 0.19}, {"member": "HI", "note": "4f7/2 of surface Hf bonded to 6 O, and to I of the species; its sort is unchecked against measurements", "r²SCAN": 0.15, "HSE06": 0.17, "PBEsol": 0.14}], "agreement": {"margin": 0.1, "all methods": {"on_each_member's_sign": {"agree": 4, "disagree": 0}, "on_each_pair's_order": {"agree": 1, "disagree": 0, "too_close_to_tell": 5}}, "HSE06 against r²SCAN": {"on_each_member's_sign": {"agree": 4, "disagree": 0}, "on_each_pair's_order": {"agree": 1, "disagree": 0, "too_close_to_tell": 5}, "mean_difference": 0.02, "mean_absolute_difference_as_percent_of_the_mean_size": 9.2, "mean_absolute_difference_in_changes_between_members_as_percent_of_their_mean_size": null}, "PBEsol against r²SCAN": {"on_each_member's_sign": {"agree": 4, "disagree": 0}, "on_each_pair's_order": {"agree": 1, "disagree": 0, "too_close_to_tell": 5}, "mean_difference": -0.01, "mean_absolute_difference_as_percent_of_the_mean_size": 4.6, "mean_absolute_difference_in_changes_between_members_as_percent_of_their_mean_size": null}}}]}